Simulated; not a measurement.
{"material": "Ti", "space_group": "P6_3/mmc (194)", "method": "Plane-wave PAW DFT in our DFT code, on a perfect, fully ordered crystal, which may really be disordered, or stable only at another pressure or temperature. The main method, r²SCAN, relaxed it at 0 K within its space group, and searched its primitive cell for a lower electronic or magnetic state. Its Fermi surface is in r²SCAN, PBEsol, LAK (the meta-GGA of Lebeda, Aschebrock and Kümmel) and HSE06, all from that structure and any moments, with no further search. Spin–orbit coupling is left out unless it's named. The interpolated bands were cut into sheets at a row of energies, for a thermal mean at 295 K, and Chambers's formula was summed over the electrons' semiclassical orbits on them, without magnetic breakdown. Except in any section on phonons, the scattering isn't calculated. Every state is assumed to have either the same mean free path λ or the same relaxation time, whose size then cancels from the weak-field Hall coefficient.", "definitions": "The Hall tensor R is that of E = (R B) × J, and is negative for electrons. Its mean is a third of its trace. The Hall density is 1/|eR|, from that mean, and counts the carriers only for a single round pocket. ρλ is the resistivity times an equal path, and its mean is that of the mean conductivity. The Hall mobility is the size of the mean R over the mean resistivity, so in an anisotropic metal it mixes directions. It's left out where the anisotropy is extreme, or puts it above the mobility for every choice of axes. The ballistic conductance is per area of the named plane. x lies along a, y in the plane of a and b, and z at right angles to both.", "tests": "Our tests, as shares of a Hall tensor's largest component (or of 0.5e-10 m³/C, if that is more), for assumed scattering: in the main method, finer meshes and sheets moved about 4,000 metals' tensors at 0 K by a median 0.3%, about one in 100 by over 10%, and the worst by 56%. Our own sum over the triangles stands in for the orbits where the usual sheets failed, where ρλ differs over tenfold between directions, or where the tensors at 0 and 295 K lie very far apart. In PBEsol, VASP with BoltzTraP2 repeated 131 cells of up to 8 atoms within a median 2.5% for equal paths and 5% for equal times, though a tenth were over about 20% off, and the worst 73%. The finer settings moved the mean transverse magnetoresistance at 100 T nm by a median 0.3% of itself and up to 20%, where it's over 0.001%. HSE06's k-mesh is twice as coarse as the others', and neither it nor the phonons' meshes were tested.", "lab_check": "Our Hall coefficients missed their lab check, which was fixed beforehand for equal paths. In 16 nonmagnetic elements at room temperature, the main method's differed from the measured ones by a median 59%, and had the wrong sign in 5 of the 14 that aren't near zero. For equal times they differed by 41%, with one of those signs wrong and another value near zero, and with the phonons' own scattering by 24% (in 15), with none wrong. Most of the measurements were taken at second hand, and one doubtful one was left out.", "series": ["Wiring metals, liners' compounds and the leading candidates: Hall coefficients", "Elemental metals: Hall coefficients"], "doubts": ["Some of these results are doubtful; see the notes after them."], "with_the_phonons'_scattering": {"method": "The linearised Boltzmann equation was solved at 295 K, at each functional's own 0 K lattice and without spin–orbit coupling, with harmonic phonons and their couplings from density-functional perturbation theory. It leaves out thermal expansion, anharmonicity, defects and all other scattering. The mean free path is ρλ over the resistivity, averaged over three axes.", "by_method": {"PBEsol": {"Hall_coefficient_1e-10_m3_C": {"field along a": -0.9, "field along c": 1.68, "mean": -0.04}, "resistivity_uohm_cm": {"along a": 49.1, "along c": 47.2, "mean": 48.5}, "mean_free_path_nm": 2.33, "cell_lengths_A": [2.901, 2.901, 4.59]}, "RPBE": {"Hall_coefficient_1e-10_m3_C": {"field along a": -1.06, "field along c": 1.45, "mean": -0.225}, "resistivity_uohm_cm": {"along a": 45.1, "along c": 45.5, "mean": 45.2}, "mean_free_path_nm": 2.65, "Hall_mobility_cm2_V_s": 0.5, "cell_lengths_A": [2.967, 2.967, 4.697]}}, "no_result": {"r²SCAN": "Its harmonic phonons have imaginary modes, of up to 1.9i meV, beside which the scattering has no converged value."}, "the_resistivity's_lab_check": "This method passed its lab check on elemental metals. At room temperature the main method differed from the measured phonon-limited resistivities of 7 nonmagnetic cubic metals by 8% on average (6 too low), and gave no value for one hexagonal one. In the one magnet, whose scattering by spins it leaves out, it was 55% too low. It differed from less certain values for Ru by 13% on average (all too low)."}, "Hall_coefficient_at_295_K_for_assumed_scattering_1e-10_m3_C": {"r²SCAN": {"equal_mean_free_paths": {"field along a": -1.78, "field along c": 0.232, "mean": -1.11}, "equal_relaxation_times": {"field along a": -1.35, "field along c": 1.05, "mean": -0.549}}, "PBEsol": {"equal_mean_free_paths": {"field along a": -1.9, "field along c": 0.509, "mean": -1.1}, "equal_relaxation_times": {"field along a": -1.15, "field along c": 1.71, "mean": -0.201}}, "LAK": {"equal_mean_free_paths": {"field along a": -1.84, "field along c": -0.015, "mean": -1.23}, "equal_relaxation_times": {"field along a": -1.72, "field along c": 0.391, "mean": -1.02}}, "HSE06": {"equal_mean_free_paths": {"field along a": -2.09, "field along c": -0.194, "mean": -1.46}, "equal_relaxation_times": {"field along a": -2.12, "field along c": 0.038, "mean": -1.4}}}, "its_mean_for_equal_paths": {"sign": "All 4 methods with a value have it negative, though they share that assumption.", "range_across_methods_1e-10_m3_C": 0.36, "as_percent_of_their_mean_size": 29.0}, "from_that_mean": {"r²SCAN": {"sign": "as of electrons", "Hall_density_1e22_per_cm3": 5.61, "Hall_density_per_atom": 0.972, "Hall_mobility_for_each_nm_of_path_cm2_V_s": 0.933}, "PBEsol": {"sign": "as of electrons", "Hall_density_1e22_per_cm3": 5.68, "Hall_density_per_atom": 0.984, "Hall_mobility_for_each_nm_of_path_cm2_V_s": 0.957}, "LAK": {"sign": "as of electrons", "Hall_density_1e22_per_cm3": 5.08, "Hall_density_per_atom": 0.878, "Hall_mobility_for_each_nm_of_path_cm2_V_s": 1.0}, "HSE06": {"sign": "as of electrons", "Hall_density_1e22_per_cm3": 4.29, "Hall_density_per_atom": 0.742, "Hall_mobility_for_each_nm_of_path_cm2_V_s": 1.09}}, "by_band_in_r²SCAN_for_equal_paths": {"about": "The bands near the Fermi level, upwards in energy, but for those with next to no part. Two that a screw axis sticks together on a face of the zone count as one.", "bands": [{"percent_of_the_conductivity": 42.5, "part_of_the_mean_Hall_coefficient_1e-10_m3_C": 1.71}, {"percent_of_the_conductivity": 57.5, "part_of_the_mean_Hall_coefficient_1e-10_m3_C": -2.82}]}, "magnetoresistance": {"about": "The rise of the resistivity in a field, in % and to no finer than 0.001, for equal paths. It depends only on the field times the path. A mean is over fields and currents along x, y and z. These values have no lab check.", "transverse_mean": {"r²SCAN": {"100 T nm": 0.29, "1000 T nm": 18.0}, "PBEsol": {"100 T nm": 0.37, "1000 T nm": 19.0}, "LAK": {"100 T nm": 0.25, "1000 T nm": 16.0}, "HSE06": {"100 T nm": 0.23, "1000 T nm": 16.0}}, "longitudinal_mean": {"r²SCAN": {"100 T nm": 0.072, "1000 T nm": 2.4}, "PBEsol": {"100 T nm": 0.11, "1000 T nm": 3.6}, "LAK": {"100 T nm": 0.044, "1000 T nm": 1.5}, "HSE06": {"100 T nm": 0.03, "1000 T nm": 1.0}}, "in_r²SCAN_at_100_T_nm": {"field along x": {"current along x": 0.083, "current along y": 0.3, "current along z": 0.37}, "field along y": {"current along x": 0.3, "current along y": 0.083, "current along z": 0.37}, "field along z": {"current along x": 0.21, "current along y": 0.21, "current along z": 0.049}}}, "Fermi_surface": {"r²SCAN": {"rho_lambda_1e-16_ohm_m2": {"along a": 12.9, "along c": 10.4, "mean": 11.9}, "mean_speed_1e5_m_s": 3.73, "ballistic_conductance_1e15_S_m2": {"(0001)": 0.683, "(10-10)": 0.593, "(11-20)": 0.609, "(10-11)": 0.618}}, "PBEsol": {"rho_lambda_1e-16_ohm_m2": {"along a": 12.3, "along c": 10.1, "mean": 11.5}, "mean_speed_1e5_m_s": 3.46, "ballistic_conductance_1e15_S_m2": {"(0001)": 0.712, "(10-10)": 0.616, "(11-20)": 0.636, "(10-11)": 0.643}}, "LAK": {"rho_lambda_1e-16_ohm_m2": {"along a": 13.2, "along c": 10.8, "mean": 12.3}, "mean_speed_1e5_m_s": 3.86, "ballistic_conductance_1e15_S_m2": {"(0001)": 0.651, "(10-10)": 0.58, "(11-20)": 0.591, "(10-11)": 0.599}}, "HSE06": {"rho_lambda_1e-16_ohm_m2": {"along a": 14.1, "along c": 12.0, "mean": 13.3}, "mean_speed_1e5_m_s": 4.78, "ballistic_conductance_1e15_S_m2": {"(0001)": 0.59, "(10-10)": 0.54, "(11-20)": 0.548, "(10-11)": 0.556}}}, "at_0_K": {"Hall_coefficient_1e-10_m3_C": {"r²SCAN": {"equal_mean_free_paths": {"field along a": -1.76, "field along c": 0.168, "mean": -1.12}, "equal_relaxation_times": {"field along a": -1.34, "field along c": 1.04, "mean": -0.548}}}, "largest_change_of_a_component_with_finer_meshes_and_sheets_in_r²SCAN": {"equal_mean_free_paths": {"1e-10_m3_C": 0.002, "percent_of_the_largest_component": 0.1}, "equal_relaxation_times": {"1e-10_m3_C": 0.002, "percent_of_the_largest_component": 0.1}}}, "second_code": {"method": "VASP 6.6.1's PBEsol bands on the same structure, interpolated by BoltzTraP2 and summed at 295 K by our own code. That interpolation converges slowly where bands cross, so its values on a coarser mesh are given too.", "Hall_coefficient_1e-10_m3_C_from_9120_distinct_k_points": {"equal_mean_free_paths": {"field along a": -1.99, "field along c": 0.516, "mean": -1.15}, "equal_relaxation_times": {"field along a": -1.09, "field along c": 1.72, "mean": -0.154}}, "Hall_coefficient_1e-10_m3_C_from_3915_distinct_k_points": {"equal_mean_free_paths": {"field along a": -2.02, "field along c": 0.517, "mean": -1.17}, "equal_relaxation_times": {"field along a": -1.07, "field along c": 1.72, "mean": -0.138}}, "largest_difference_from_dft's_PBEsol_as_percent_of_its_largest_component": {"equal_mean_free_paths": 4.4, "equal_relaxation_times": 3.8}}, "copper_calculated_likewise": {"Hall_coefficient_at_295_K_1e-10_m3_C": {"with_the_phonons'_scattering": {"r²SCAN": -0.399, "PBEsol": -0.389, "RPBE": -0.477}, "equal_mean_free_paths": {"r²SCAN": -0.357, "PBEsol": -0.358, "LAK": -0.35, "HSE06": -0.375}, "equal_relaxation_times": {"r²SCAN": -0.452, "PBEsol": -0.453, "LAK": -0.444, "HSE06": -0.472}}, "transverse_magnetoresistance_at_100_T_nm_percent": {"r²SCAN": 0.027, "PBEsol": 0.027, "LAK": 0.027, "HSE06": 0.028}}, "structure_in_r²SCAN": {"conventional_cell": {"lengths_A": [2.9357, 2.9357, 4.6383], "angles_deg": [90.0, 90.0, 120.0]}, "primitive_vectors_A": [[2.9357, 0.0, 0.0], [-1.4679, 2.5424, 0.0], [0.0, 0.0, 4.6383]], "fractional_sites": [["Ti", 0.3333, 0.6667, 0.25], ["Ti", 0.6667, 0.3333, 0.75]]}, "notes_on_the_results": {"doubts": ["In HSE06 the program warned of a possible lower state, with a gap or unpaired spins, though true metals can get that warning too. None was searched for.", "Its lattice has imaginary harmonic phonons at 295 K in r²SCAN, of up to 1.9i meV. Whether the real crystal keeps this structure wasn't calculated.", "In r²SCAN its bands' parts of the mean Hall coefficient for equal paths nearly cancel, so unequal scattering could change even its sign."]}, "run_times": ["r²SCAN relaxation of the crystal, with a search for lower electronic states, in our DFT code (2 atoms): 23 s on 16 vCPUs (AMD EPYC).", "r²SCAN Fermi sheets at 295 K, with their orbits in a magnetic field, in our DFT code (2 atoms): 45 s on 16 vCPUs (Intel Xeon).", "r²SCAN Fermi sheets at 0 K, with their orbits in a magnetic field, in our DFT code, 2 runs (2 atoms): 12 to 28 s each on 16 vCPUs (Intel Xeon).", "PBEsol Fermi sheets at 295 K, with their orbits in a magnetic field, in our DFT code (2 atoms): 45 s on 16 vCPUs (Intel Xeon).", "LAK Fermi sheets at 295 K, with their orbits in a magnetic field, in our DFT code (2 atoms): 67 s on 16 vCPUs (Intel Xeon).", "HSE06 Fermi sheets at 295 K, with their orbits in a magnetic field, in our DFT code (2 atoms): 59 s on 16 vCPUs (Intel Xeon).", "r²SCAN phonons and their Hall coefficient, in our DFT code (2 atoms): 527 s on 32 vCPUs (Intel Xeon).", "PBEsol relaxation of the crystal, with a search for lower electronic states, in our DFT code (2 atoms): 11 s on 32 vCPUs (AMD EPYC).", "PBEsol phonons and their Hall coefficient, in our DFT code (2 atoms): 411 s on 32 vCPUs (Intel Xeon).", "RPBE relaxation of the crystal, with a search for lower electronic states, in our DFT code (2 atoms): 12 s on 32 vCPUs (AMD EPYC).", "RPBE phonons and their Hall coefficient, in our DFT code (2 atoms): 316 s on 32 vCPUs (Intel Xeon)."]}